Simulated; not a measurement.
{"formula": "Zr2IrAl", "space_group": "P2_1/m", "property": "electric field gradients and quadrupole couplings", "method": {"name": "r²SCAN", "program": "dft", "known_error": "These runs use's own PAW data, which differ from the ground state's."}, "notes": ["The gradients are for atoms at rest. Vzz is the tensor's principal value of largest size. A coupling is the size of eQVzz/h, for the isotope's tabulated quadrupole moment Q (Stone, IAEA, INDC(NDS)-0833, 2021). A site's number counts its element's sites in the structure's order.", "Spin–orbit coupling is left out, which can move the gradients at and beside Ir. In our tests it moved some heavy elements' by next to nothing, and Bi's in Bi₂Se₃ by over half."], "caution": "Some of these results are doubtful; see the notes after them.", "structure": {"cell": {"a": 5.68, "b": 4.353, "c": 6.758, "beta": 113.59}, "sites": [["Zr", "2e", 0.1695, 0.25, 0.4161], ["Zr", "2e", 0.2333, 0.25, 0.9183], ["Ir", "2e", 0.6477, 0.25, 0.3056], ["Al", "2e", 0.6622, 0.25, 0.7697]], "relaxed_in": "r²SCAN", "starting_structure": "a calculated one from the Alexandria database"}, "values": {"sites": {"Zr1": {"Vzz_1e21_V_per_m2": -3.88, "asymmetry": 0.44, "isotope": "91Zr", "quadrupole_coupling_size_MHz": 16.5, "highest_NQR_line_MHz": 4.78}, "Zr2": {"Vzz_1e21_V_per_m2": -4.36, "asymmetry": 0.31, "isotope": "91Zr", "quadrupole_coupling_size_MHz": 18.6, "highest_NQR_line_MHz": 5.46}, "Ir": {"Vzz_1e21_V_per_m2": 18.7, "asymmetry": 0.24, "Vzz_axis": "at 81° to its shortest bond (to Al)", "isotope": "191Ir", "quadrupole_coupling_size_MHz": 369, "highest_NQR_line_MHz": 186}, "Al": {"Vzz_1e21_V_per_m2": 3.25, "asymmetry": 0.06, "isotope": "27Al", "quadrupole_coupling_size_MHz": 11.5, "highest_NQR_line_MHz": 3.46}}}, "ground_state": {"method": "r²SCAN", "program": "dft", "energy_above_hull_meV_per_atom": 79, "magnetic_order": "none"}, "notes_on_the_results": {"notes": ["By Löwdin's projections in the DFT code, Ir's d orbitals hold 7.92 electrons, and dxy + dx²−y² − (dxz + dyz)/2 − dz² is −0.03, with z along the axis of Vzz. These counts move charge from anions to cations, so they compare only between sites with like neighbours, and to about 0.03 electron. A positive imbalance makes Vzz more positive, but uneven p orbitals, which aren't counted, often outweigh it.", "The gradient at Ir is less sure than the known error says.", "At Zr1, Zr2 and Al, a coarser mesh of k-points may change the gradient by up to a quarter, or by 0.04 × 10²¹ V/m² where it is small."]}, "run_times": {"this_property": ["r²SCAN single point with electric field gradients (8 atoms, 2,592 k-points): 43 s on 16 vCPUs (Intel Xeon).", "r²SCAN single point with electric field gradients on a coarser k-mesh as a check (8 atoms, 1,320 k-points): 50 s on 4 vCPUs (Intel Xeon).", "r²SCAN single point (8 atoms, 560 k-points): 17 s on 16 vCPUs (Intel Xeon).", "Together these used 19 vCPU-minutes."]}}